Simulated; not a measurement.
{"formula": "C9H13N3O3", "space_group": "P-1", "property": "relaxed structure and formation energy", "method": {"name": "r²SCAN+rVV10", "program": "dft", "known_error": "On molecular and organic crystals with hydrogen in our tests, none with a Hubbard U, it put 14 formation energies 0.1 eV per atom below their measured enthalpies, and made volumes 5% too small, on average. Its competing phases and elements may have used any of our builds. Put on one zero, their energies agreed within 0.13 meV per atom in nine of ten, but about one magnetic run in fifty ended in another state."}, "notes": ["The hull is built from a list of measured and predicted phases of these elements, in the same method. Most of those were relaxed by a learned potential and then loosely by DFT, which in a few left the potential's cell as it was.", "The formation energy leaves out zero-point energy, which matters with so much hydrogen.", "The cohesive energy is relative to free atoms, and not to free molecules.", "An organic compound can lie far above the hull and still keep, since its bonds change only over high barriers.", "The groups are judged by their atoms' distances, and leave out bonds to metals.", "A label such as C1 counts that element's sites, in the structure's order.", "The formation energy is relative to graphite, H₂ molecules, O₂ molecules and N₂ molecules.", "Our list of phases has no other structure of this formula, so none was compared.", "In a crystal of molecules, the gap in r²SCAN+rVV10 was typically 35 to 45% narrower than by G₀W₀ in our tests."], "caution": "Some of these results are doubtful; see the notes after them.", "values": {"formation_energy_eV_per_atom": -0.235, "energy_above_hull_meV_per_atom": 246, "cohesive_energy_eV_per_atom": 4.62, "band_gap_eV": 2.54, "gap_is_direct": false, "least_direct_gap_eV": 2.55, "density_g_per_cm3": 1.49, "volume_Å3_per_atom": 8.43, "magnetic_order": "none", "covalent_groups_of_non_metals_per_formula_unit": {"C9H13N3O3": 1}, "dimensions_of_bonding": 0, "is_polar": false, "nearest_neighbours_Å": {"H–O": 1.03, "C–H": 1.08, "C–O": 1.26, "C–N": 1.31, "N–N": 1.35}, "neighbours": {"C1 and C7": "1 H at 1.08 to 1.09 Å and 2 C at 1.35 to 1.43 Å (C–C–C 118 to 120°)", "C2 and C8": "2 H at 1.09 to 1.10 Å (108 to 109° apart), 1 O at 1.43 Å and 1 C at 1.51 Å (O–C–C 111°)", "C3 and C5": "2 H at 1.09 to 1.10 Å (108° apart), 1 N at 1.46 Å and 1 C at 1.51 Å (N–C–C 110°)", "C4 and C9": "1 O at 1.26 to 1.33 Å, 1 N at 1.31 to 1.37 Å and 1 C at 1.42 to 1.43 Å", "C6": "2 H at 1.09 Å (110° apart) and 2 N at 1.43 and 1.49 Å (N–C–N 116°)", "H1, H2, H3, H4, H5, H6, H7, H8, H9, H10, H11 and H12": "1 C at 1.08 to 1.10 Å", "H13": "1 O at 1.03 Å, facing 1 O at 1.52 Å (O–H···O 172°)", "O1": "2 C at 1.43 Å (110° apart)", "O2": "1 C at 1.26 Å", "O3": "1 H at 1.03 Å and 1 C at 1.33 Å", "N1": "1 N at 1.35 Å and 2 C at 1.37 and 1.49 Å", "N2": "3 C (1 at 1.43 and 2 at 1.46 Å)", "N3": "1 C at 1.31 Å and 1 N at 1.35 Å (C–N–N 118°)"}, "lowest_mixture_of_other_formulas": [{"formula": "NH3·H2O", "space_group": "Pbca", "share_of_atoms": 0.5, "formation_energy_eV_per_atom": -0.675}, {"formula": "C", "share_of_atoms": 0.304}, {"formula": "NH4CH2O2N", "space_group": "Ibam", "share_of_atoms": 0.196, "formation_energy_eV_per_atom": -0.731, "structure_is_from": "the Materials Project"}], "energy_above_that_mixture_meV_per_atom": 246}, "structure": {"cell": {"a": 5.023, "b": 5.194, "c": 18.216, "alpha": 88.01, "beta": 87.61, "gamma": 84.07}, "sites": [["C", "2i", 0.0507, 0.1969, 0.0829], ["C", "2i", 0.1662, 0.1555, 0.4112], ["C", "2i", 0.2313, 0.2101, 0.3306], ["C", "2i", 0.2033, 0.257, 0.1437], ["C", "2i", 0.1074, 0.432, 0.6672], ["C", "2i", 0.2581, 0.5667, 0.2412], ["C", "2i", 0.1665, 0.6441, 0.9368], ["C", "2i", 0.1651, 0.4946, 0.5867], ["C", "2i", 0.2365, 0.4161, 0.8963], ["H", "2i", 0.1109, 0.0958, 0.2973], ["H", "2i", 0.1179, 0.0215, 0.0543], ["H", "2i", 0.1983, 0.9485, 0.4245], ["H", "2i", 0.0452, 0.3836, 0.5527], ["H", "2i", 0.234, 0.7767, 0.2355], ["H", "2i", 0.2963, 0.2563, 0.4451], ["H", "2i", 0.15, 0.224, 0.6786], ["H", "2i", 0.2889, 0.6824, 0.9822], ["H", "2i", 0.2409, 0.5332, 0.7], ["H", "2i", 0.4427, 0.1511, 0.3178], ["H", "2i", 0.4662, 0.4934, 0.2309], ["H", "2i", 0.3774, 0.445, 0.5729], ["H", "2i", 0.5112, 0.8941, 0.118], ["O", "2i", 0.1078, 0.7645, 0.5704], ["O", "2i", 0.4109, 0.123, 0.1647], ["O", "2i", 0.4466, 0.2574, 0.9169], ["N", "2i", 0.1096, 0.4777, 0.1793], ["N", "2i", 0.1729, 0.4865, 0.3136], ["N", "2i", 0.1026, 0.3566, 0.8403]], "relaxed_in": "r²SCAN+rVV10", "before_relaxation": {"source": "a measured one from the Crystallography Open Database", "space_group": "P-1", "cell": {"a": 5.211, "b": 5.416, "c": 18.454, "alpha": 87.23, "beta": 83.99, "gamma": 80.86}, "sites": [["C", "2i", 0.0197, 0.1956, 0.0833], ["C", "2i", 0.0809, 0.1687, 0.4097], ["C", "2i", 0.1498, 0.2102, 0.3292], ["C", "2i", 0.1579, 0.2491, 0.1426], ["C", "2i", 0.1828, 0.4307, 0.6681], ["C", "2i", 0.1847, 0.5467, 0.2387], ["C", "2i", 0.1872, 0.6471, 0.9359], ["C", "2i", 0.2411, 0.4835, 0.5876], ["C", "2i", 0.2679, 0.4251, 0.8962], ["H", "2i", 0.051, 0.1163, 0.3018], ["H", "2i", 0.0754, 0.0493, 0.058], ["H", "2i", 0.1172, 0.9914, 0.4221], ["H", "2i", 0.1373, 0.3935, 0.5606], ["H", "2i", 0.167, 0.7278, 0.2356], ["H", "2i", 0.1888, 0.2541, 0.4367], ["H", "2i", 0.2179, 0.252, 0.6786], ["H", "2i", 0.2766, 0.6817, 0.9743], ["H", "2i", 0.2934, 0.5117, 0.6954], ["H", "2i", 0.3343, 0.152, 0.3166], ["H", "2i", 0.3698, 0.482, 0.2316], ["H", "2i", 0.4239, 0.4233, 0.5731], ["H", "2i", 0.4972, 0.853, 0.1092], ["O", "2i", 0.1863, 0.7412, 0.5696], ["O", "2i", 0.3565, 0.1128, 0.1626], ["O", "2i", 0.4725, 0.2677, 0.9172], ["N", "2i", 0.0574, 0.464, 0.1775], ["N", "2i", 0.0895, 0.4751, 0.3106], ["N", "2i", 0.1514, 0.3691, 0.8418]]}}, "measured": ["The calculation began from the structure of COD 2237984 (Santhi et al., Acta Crystallographica E, 2013, doi:10.1107/S1600536813010477)."], "notes_on_the_results": {"notes": ["DFT reaches this structure both by itself and after a learned potential has taken the relaxation's first steps. No distortion of lower symmetry was looked for, except any that an order of spins or orbitals brings, so the crystal may be unstable against one.", "The crystal's relaxation moved far from the starting structure.", "Its volume ends 8% smaller than in the measured structure from which it began. The calculation leaves out thermal and zero-point expansion.", "The strongest bonds, judged by their lengths, form separate C₉H₁₃O₃N₃ groups, and the shortest contact between those is H–O at 1.52 Å. Between atoms other than H it is O–O at 2.54 Å.", "No moments survive from a start with parallel spins.", "The band gap is indirect, from the zone-boundary point k = (0.5, 0.5, 0) to a point near k = (0.25, −0.46, 0.42). The least direct gap lies at the zone-boundary point k = (0.5, 0.5, 0). Here k is in the reciprocal axes of the conventional cell."]}, "run_times": {"relaxation_and_ground_state": ["The learned potential PET-MAD, first guess at the structure, which DFT may not use (56 atoms): 27 s on 4 vCPUs (Intel Xeon).", "r²SCAN+rVV10 single point, 2 runs (56 atoms, 24 k-points, spin-polarised): 12 to 14 s each on 16 vCPUs (AMD EPYC).", "r²SCAN+rVV10 relaxation, 5 runs (56 atoms): from 10 s (24 k-points, 2 steps) to 40 s (24 k-points, 17 steps) on 16 vCPUs (AMD EPYC), summing to 1.7 min.", "r²SCAN+rVV10 single point with band energies, 2 runs (56 atoms, 24 k-points): 12 s (bands at 22 k-points) and 19 s (bands at 68 k-points) on 16 vCPUs (AMD EPYC).", "Together these used 44 vCPU-minutes."]}}